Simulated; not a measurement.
{"formula": "RbSr(BH4)3", "space_group": "Pna2_1", "property": "dielectric response", "method": {"name": "r²SCAN perturbation theory, at 0 K", "program": "dft", "known_error": "In our tests against measurements, in r²SCAN, electronic permittivities of main-group and closed-shell compounds were typically 4% too high (65 crystals)."}, "notes": ["The indices and the reflectance, at normal incidence, hold well below the gap and above the vibrations, and the polarisability is by Clausius and Mossotti's relation. A single permittivity is a mean over directions, and the single index and the reflectance follow from the mean electronic permittivity. The principal indices are listed lowest first, and the birefringence is their spread.", "Tensors have x along a and y in the plane of a and b, and a Born tensor is that of the atom at its site's listed position, with a row for each direction of the field. An element's sites are numbered in the structure's order.", "The listed frequencies are harmonic, at Γ and transverse, with each degenerate set given once. Stability away from Γ wasn't calculated.", "The remaining notes are on the crystal's structure and ground state.", "The gap in r²SCAN is typically 20 to 30% too narrow, by our tests."], "caution": "Some of these results are doubtful; see the notes after them.", "structure": {"cell": {"a": 8.123, "b": 8.008, "c": 11.738}, "sites": [["Rb", "4a", 0.027, -0.0032, -0.052], ["Sr", "4a", 0.022, 0.4949, 0.2047], ["B", "4a", 0.0325, 0.5661, 0.4587], ["B", "4a", 0.1644, 0.1765, 0.6714], ["B", "4a", 0.3083, 0.6892, 0.7482], ["H", "4a", 0.062, 0.3468, 1.0139], ["H", "4a", 0.0211, 0.1989, 0.6452], ["H", "4a", 0.1359, 0.5023, 0.5204], ["H", "4a", 0.1035, 0.654, 0.3892], ["H", "4a", -0.0467, 0.4549, 0.4141], ["H", "4a", 0.0478, 0.1782, 0.2191], ["H", "4a", 0.2949, 0.791, 0.8256], ["H", "4a", 0.226, 0.7346, 0.6668], ["H", "4a", 0.2193, 0.2935, 0.726], ["H", "4a", 0.2524, 0.6582, 0.0852], ["H", "4a", 0.1702, 0.0503, 0.7293], ["H", "4a", 0.2336, 0.053, 0.2827]], "relaxed_in": "r²SCAN", "starting_structure": "a calculated one from the Materials Project"}, "values": {"static_permittivity": null, "electronic_permittivity": 2.48, "ionic_permittivity": null, "refractive_index": 1.58, "principal_refractive_indices": [1.575, 1.576, 1.578], "birefringence": 0.003, "reflectance_below_the_gap": 0.05, "electronic_polarisability_Å3_per_formula_unit": 15.1, "static_permittivity_tensor": null, "electronic_permittivity_tensor": [[2.48, 0, 0], [0, 2.49, 0], [0, 0, 2.48]], "born_charges_e": [{"site": "Rb", "mean": 1.23, "tensor": [[1.19, 0.07, -0.01], [0.06, 1.21, 0.01], [-0.02, 0.01, 1.28]]}, {"site": "Sr", "mean": 2.33, "tensor": [[2.34, -0.11, 0.07], [0.06, 2.33, -0.1], [0.07, 0, 2.31]]}, {"site": "B1", "mean": 0.21, "tensor": [[0.19, -0.03, 0.04], [-0.01, 0.22, 0.02], [0.05, 0.05, 0.21]]}, {"site": "B2", "mean": 0.15, "tensor": [[0.07, 0, -0.08], [0.04, 0.18, 0.02], [-0.03, -0.03, 0.19]]}, {"site": "B3", "mean": 0.11, "tensor": [[0.07, -0.05, 0.03], [-0.04, 0.11, 0.08], [0.02, 0.04, 0.15]]}, {"site": "H1", "mean": -0.35, "tensor": [[-0.29, 0.14, -0.13], [0.14, -0.3, 0.09], [-0.17, 0.13, -0.45]]}, {"site": "H2", "mean": -0.33, "tensor": [[-0.53, 0.12, -0.11], [0.15, -0.27, -0.01], [-0.11, -0.02, -0.18]]}, {"site": "H3", "mean": -0.36, "tensor": [[-0.36, 0.12, -0.14], [0.12, -0.21, 0.09], [-0.17, 0.12, -0.5]]}, {"site": "H4", "mean": -0.33, "tensor": [[-0.2, -0.09, 0.1], [-0.09, -0.29, 0.12], [0.13, 0.15, -0.49]]}, {"site": "H5", "mean": -0.33, "tensor": [[-0.21, -0.13, -0.07], [-0.14, -0.36, -0.14], [-0.09, -0.18, -0.42]]}, {"site": "H6", "mean": -0.32, "tensor": [[-0.54, 0.05, -0.1], [0.08, -0.24, 0.01], [-0.09, 0.01, -0.2]]}, {"site": "H7", "mean": -0.35, "tensor": [[-0.22, -0.04, 0.03], [-0.01, -0.47, -0.21], [0.04, -0.17, -0.37]]}, {"site": "H8", "mean": -0.32, "tensor": [[-0.36, -0.02, -0.19], [-0.02, -0.25, 0.09], [-0.17, 0.09, -0.36]]}, {"site": "H9", "mean": -0.33, "tensor": [[-0.25, 0.01, -0.06], [-0.01, -0.48, -0.19], [-0.07, -0.14, -0.25]]}, {"site": "H10", "mean": -0.34, "tensor": [[-0.39, -0.08, -0.19], [-0.09, -0.23, -0.06], [-0.14, -0.03, -0.42]]}, {"site": "H11", "mean": -0.34, "tensor": [[-0.24, 0.11, -0.02], [0.08, -0.46, 0.21], [0, 0.2, -0.31]]}, {"site": "H12", "mean": -0.33, "tensor": [[-0.28, 0.2, -0.01], [0.17, -0.52, 0.14], [0, 0.11, -0.18]]}], "infrared_active_frequencies_cm-1": [34, 37, 37, 45, 46, 47, 49, 56, 59, 67, 69, 72, 92, 99, 100, 109, 110, 115, 121, 123, 130, 134, 139, 143, 144, 150, 156, 162, 165, 171, 172, 175, 177, 187, 192, 193, 195, 210, 222, 229, 231, 239, 247, 251, 255, 266, 276, 288, 298, 315, 328, 332, 338, 339, 360, 365, 365, 414, 415, 416, 442, 444, 445, 445, 449, 451, 470, 471, 474, 1076, 1079, 1080, 1081, 1081, 1082, 1103, 1104, 1105, 1106, 1107, 1108, 1134, 1135, 1135, 1138, 1140, 1141, 1152, 1152, 1157, 1170, 1170, 1174, 1196, 1201, 1204, 1231, 1231, 1231, 1236, 1236, 1236, 1243, 1243, 1243, 1302, 1302, 1303, 1313, 1313, 1314, 1318, 1318, 1318, 2354, 2354, 2355, 2357, 2359, 2359, 2362, 2363, 2363, 2387, 2390, 2396, 2397, 2398, 2400, 2402, 2404, 2404, 2404, 2405, 2407, 2407, 2411, 2426, 2426, 2428, 2431, 2435, 2438, 2440, 2440, 2440, 2449, 2476, 2476, 2478], "permittivity_that_each_adds": null, "other_optical_frequencies_cm-1": [8, 36, 42, 53, 62, 74, 99, 106, 131, 148, 175, 187, 198, 239, 257, 274, 295, 300, 331, 360, 415, 441, 446, 475, 1076, 1082, 1104, 1107, 1134, 1140, 1158, 1176, 1196, 1230, 1236, 1243, 1303, 1314, 1317, 2354, 2358, 2362, 2386, 2393, 2403, 2410, 2427, 2430, 2438, 2449, 2479], "highest_polar_longitudinal_frequency_cm-1": 2480}, "ground_state": {"method": "r²SCAN", "program": "dft", "energy_above_hull_meV_per_atom": 0, "magnetic_order": "none"}, "notes_on_the_results": {"notes": ["The static permittivity is too unsure to count as a result. A polar vibration, at 49 cm⁻¹, is too near zero to tell whether the crystal would distort, since for such a vibration a real frequency under 60 cm⁻¹ can't be told from an imaginary one. As calculated, the static permittivity would be 9.49 along a, 9.02 along b and 6.97 along c, with a mean of 8.49. The lowest vibration that adds 0.1 or more is at 37 cm⁻¹ (kinetic energy 83% Rb and 11% Sr). The polar vibrations' mean frequency, weighted by what each adds and taken over inverse squares, is only roughly 71 cm⁻¹.", "The lowest optical vibration's kinetic energy is 34% B, 33% Sr and 26% H, and the highest one's 91% H.", "The stiffness against its softest strain is too small, or too uncertain, to tell whether the structure is mechanically stable.", "The remaining notes are on the crystal's structure and ground state.", "The crystal's relaxation moved far from the starting structure."]}, "run_times": {"this_property": ["r²SCAN DFPT Γ-point phonons, permittivity and Born charges with their ground state (68 atoms, 18 k-points, further k-points of its own for the field's response): 3.1 min on 16 vCPUs (AMD EPYC)."]}}